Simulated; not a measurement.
{"formula": "ZrRh2Si2", "space_group": "I4/mmm", "property": "orbital make-up of the electronic states", "method": {"name": "r²SCAN, with Löwdin's projections of the states", "program": "our DFT code", "known_error": "In our tests on 61 crystals, our DFT code and VASP agreed within 0.05 eV on a centre and 1 point on a share nine times in ten, but another choice of orbitals often changes a share by 10 to 60% of itself, and typically moves a centre by 0.1 eV, or by 0.3 for an early metal's d and 0.7 for a metal's p."}, "notes": ["Our DFT code projects the states on free atoms' orbitals, made orthogonal by Löwdin's method, and our own script averages over energy, so counts and shares are approximate.", "A shell's centre is the mean energy of the middle 80% of its filled states, over all its element's atoms, and its marks are the means around their 10% and 90% points. Its count includes its share of the bonds, so a formally empty shell has one too.", "Energies are from the Fermi level, and states are counted down to −12 eV, or −17 for Zr 4d and Si 3p. A shell may have gaps between its marks, so its centre is a mean and needn't be a level. Weight in a distant band can pull a mark far out, and the centre too.", "Densities of states are of both spins, and are converged to about 5%, except beside narrow peaks and in dips. Those at the Fermi level are averaged over about 0.1 eV, so beside a steep edge they take in its tail.", "The rest of the states lies in shells that aren't named, such as most elements' outer s, or in no orbital, as between the atoms. Most metals' empty p shells aren't projected on, so their neighbours' counts and shares take in part of that weight."], "values": {"filled_shells": {"Zr 4d": {"electrons_per_atom": 3.0, "centre_eV": -2.6, "lower_mark_eV": -6.7, "upper_mark_eV": -0.4}, "Rh 4d": {"electrons_per_atom": 8.4, "centre_eV": -3.59, "lower_mark_eV": -6.0, "upper_mark_eV": -1.5}, "Si 3p": {"electrons_per_atom": 2.8, "centre_eV": -4.4, "lower_mark_eV": -7.2, "upper_mark_eV": -1.5}}, "states_at_the_fermi_level_per_eV_per_atom": 0.35, "mean_states_per_eV_per_atom_in_ranges_from_the_fermi_level": {"−1.5 to 0 eV": 0.46, "−0.3 to 0 eV": 0.35, "0 to 0.3 eV": 0.35, "0 to 1.5 eV": 0.53}, "shares_at_the_fermi_level_percent": {"Zr 4d": 42, "Rh 4d": 34, "Si 3p": 15, "the rest": 9}, "states_at_the_fermi_level_per_eV_per_atom_of_its_element": {"Zr 4d": 0.73, "Rh 4d": 0.3, "Si 3p": 0.13}}, "structure": {"cell": {"a": 3.921, "c": 9.9}, "sites": [["Zr", "2a", 0, 0, 0], ["Rh", "4d", 0, 0.5, 0.25], ["Si", "4e", 0, 0, 0.383]], "relaxed_in": "r²SCAN", "starting_structure": "a calculated one, made by putting other elements into a structure from the Materials Project or the Crystallography Open Database and relaxing it with the learned potential PET-OMat"}, "ground_state": {"method": "r²SCAN", "program": "our DFT code", "energy_above_hull_meV_per_atom": 0, "magnetic_order": "none"}, "notes_on_the_results": {"notes": ["Within 1.5 eV of the Fermi level the density of states, per eV and atom and averaged over about 0.1 eV, is highest (0.82) at +0.95 eV. It stays above half of that from +0.33 to +1.43 eV. Within 1.5 eV of the Fermi level it is lowest (0.35) at +0.05 eV."]}, "run_times": {"this_property": ["Our DFT code, r²SCAN single point with density of states (5 atoms, 10×10×10 k-mesh, 18×18×18 k-mesh for the density of states): 20 s on 4 vCPUs (AMD EPYC)."]}}